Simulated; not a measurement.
{"formula": "SrRhAsF", "space_group": "P4/nmm", "property": "relaxed structure and formation energy", "method": {"name": "r²SCAN", "program": "dft", "known_error": "On compounds other than oxides and halides in our tests, it missed measured formation enthalpies by 0.06 eV per atom and volumes by 1.6% on average. Its competing phases and elements may have used one too. Put on one zero, their energies agreed within 0.13 meV per atom in nine of ten, but about one magnetic run in fifty ended in another state."}, "notes": ["A learned potential took the relaxation's first steps, and DFT finished it. No distortion of lower symmetry was looked for, except any that an order of spins or orbitals brings, so the crystal may be unstable against one.", "The hull is built from a list of measured and predicted phases of these elements, in the same method. Most of those were relaxed by a learned potential and then loosely by DFT, which in a few left the potential's cell as it was.", "In our tests the cohesive energies of 22 transition metals missed by 0.4 eV per atom on average, and a compound carries its elements' errors in proportion.", "The states at the Fermi level are averaged over about 0.1 eV.", "Our list of phases has no other structure of this formula, so none was compared."], "caution": "Some of these results are doubtful; see the notes after them.", "values": {"formation_energy_eV_per_atom": -2.177, "energy_above_hull_meV_per_atom": 0, "cohesive_energy_eV_per_atom": 4.92, "band_gap_eV": 0.0, "states_at_fermi_level_per_eV_per_atom": 0.33, "unenhanced_sommerfeld_coefficient_mJ_per_K2_per_mol_of_atoms": 0.77, "density_g_per_cm3": 6.41, "volume_Å3_per_atom": 18.41, "magnetic_order": "ferromagnetic", "kind_of_order_is_decided_in_this_method": false, "net_moment_μB_per_formula_unit": 0.35, "dimensions_of_bonding": 3, "is_polar": false, "nearest_neighbours_Å": {"Rh–As": 2.45, "Sr–F": 2.49}, "neighbours": {"Sr": "4 F at 2.49 Å and 4 As at 3.34 Å [SrF₄As₄ square antiprism]", "Rh": "4 As at 2.45 Å and 4 Rh at 2.93 Å [RhAs₄ tetrahedron, angles 107 to 116°]", "As": "4 Rh at 2.45 Å and 4 Sr at 3.34 Å", "F": "4 Sr at 2.49 Å"}, "shortest_distances_of_other_pairs_Å": {"Sr–Rh": 3.58}, "lowest_mixture_of_other_formulas": [{"formula": "SrRh2As2", "space_group": "I4/mmm", "share_of_atoms": 0.625, "formation_energy_eV_per_atom": -0.89, "structure_is_from": "the Materials Project"}, {"formula": "SrF2", "space_group": "Fm-3m", "share_of_atoms": 0.375, "formation_energy_eV_per_atom": -4.24, "structure_is_from": "the Materials Project"}], "energy_above_that_mixture_meV_per_atom": -30}, "structure": {"origin_choice": 2, "cell": {"a": 4.14, "c": 8.591}, "sites": [["Sr", "2c", 0.25, 0.25, 0.34], ["Rh", "2a", 0.75, 0.25, 0], ["As", "2c", 0.25, 0.25, 0.8482], ["F", "2b", 0.75, 0.25, 0.5]], "relaxed_in": "r²SCAN", "before_relaxation": {"source": "a calculated one from the Alexandria database", "space_group": "P4/nmm", "origin_choice": 2, "cell": {"a": 4.174, "c": 8.668}, "sites": [["Sr", "2c", 0.25, 0.25, 0.3385], ["Rh", "2a", 0.75, 0.25, 0], ["As", "2c", 0.25, 0.25, 0.8462], ["F", "2b", 0.75, 0.25, 0.5]]}}, "notes_on_the_results": {"notes": ["Through its 4 As and 4 F, Sr shares faces with 4 Sr, edges with 4 Sr and 4 Rh, and corners with 4 Sr and 8 Rh. Through its 4 As, Rh shares edges with 4 Sr and 4 Rh, and corners with 8 Sr and 4 Rh (Rh–As–Rh 116°).", "The formation energy is relative to fcc Sr (ferromagnetic in r²SCAN, unlike the real metal; the moments lower that metal by about 8 meV per Sr atom), fcc Rh, black As (not its usual form) and F₂ molecules.", "The relaxed crystal is itself among the listed phases, one from Alexandria.", "The magnetic order is undecided, since the lowest states are too close to rank with confidence. DFT often gives a metal weak moments that the real one lacks, so this one's may not be real."]}, "run_times": {"relaxation_and_ground_state": ["The learned potential PET-MAD, first guess at the structure, which DFT may not use (8 atoms): 28 s on 4 vCPUs (AMD EPYC).", "r²SCAN single point, 9 runs: from 9 s (8 atoms, 216 k-points, light settings) to 31 s (8 atoms, 576 k-points, spin-polarised) on 4 vCPUs (AMD EPYC), summing to 3.2 min.", "r²SCAN single point, 6 runs (spin-polarised): from 6 s (16 atoms, 128 k-points, light settings) to 25 s (32 atoms, 72 k-points, light settings) on 16 vCPUs (AMD EPYC), summing to 80 s.", "r²SCAN relaxation (8 atoms, 294 k-points, spin-polarised, 5 steps): 14 s on 16 vCPUs (AMD EPYC).", "r²SCAN single point with band energies (8 atoms, 576 k-points, bands at 160 k-points, spin-polarised): 20 s on 16 vCPUs (AMD EPYC).", "Together these used 45 vCPU-minutes."]}}